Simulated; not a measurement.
{"formula": "TmNi2SbO6", "space_group": "R3", "property": "relaxed structure and formation energy", "method": {"name": "r²SCAN+U (U = 2.4 eV on Ni)", "program": "our DFT code", "known_error": "On oxides and halides with a U in our tests, it missed measured formation enthalpies by 0.03 eV per atom and volumes by 1% on average. Its competing phases and elements may have used any of our builds. Put on one zero, their energies agreed within 0.13 meV per atom in nine of ten, but about one magnetic run in fifty ended in another state."}, "notes": ["A learned potential took the relaxation's first steps, and DFT finished it. No distortion of lower symmetry was looked for, except any that an order of spins or orbitals brings, so the crystal may be unstable against one.", "The values with spin–orbit coupling rest on a further run, with no atom moved and the spins started along c. All the others leave it out.", "The hull is built from a list of measured and predicted phases of these elements, in the same method. Most of those were relaxed by a learned potential and then loosely by DFT, which in a few left the potential's cell as it was.", "The energies of the metals with a U, and of O₂, F₂ and Cl₂, each have a shift that is fitted to measured formation enthalpies.", "A label such as Ni1 counts that element's sites, in the structure's order.", "Our list of phases has no other structure of this formula, so none was compared.", "Tm is calculated as trivalent, with its 4f electrons held in the core, so their moment and levels are left out. Its PAW file is pslibrary's, regenerated with an added f projector that was set by agreement with VASP.", "Holding 4f in the core leaves false steps in formation energy from one lanthanide to the next. In our tests against measurement, and relative to La₂O₃, the sesquioxides in plain r²SCAN are bound too weakly by 0.4 eV for each Pr, 0.25 for Nd and 0.1 for Sm, and too strongly by up to 0.1 for Tb to Er and 0.2 for Tm. Gd's and Lu's, with 4f in the valence, are 0.15 and 0.2 too weak on that scale. The steps are smaller in alloys. The energy above the hull mostly cancels these steps. A frozen 4f shell overstates the lanthanides' contraction. In our r²SCAN tests against measured cells, insulators' volumes were typically 2% too large with Pr or Nd and 1 to 2% too small with Dy to Tm, against 0.5% too large with Y, La or Lu. Tm's empty 4f level may really lie below the conduction band, and narrow the gap.", "In our tests on oxides of divalent Mn or Ni, the gap in r²SCAN with a U was mostly too narrow, by up to 1.8 eV.", "Its values with spin–orbit coupling are our DFT code's without it, plus the changes that VASP finds in r²SCAN+U, since our DFT code can't add it with our PAW files that hold 4f electrons in the core.", "r²SCAN+U can choose the wrong magnetic order, or give one to a crystal that really has none."], "structure": {"cell": {"a": 5.247, "c": 14.275}, "sites": [["Tm", "3a", 0, 0, 0], ["Ni", "3a", 0, 0, 0.2046], ["Ni", "3a", 0, 0, 0.7103], ["Sb", "3a", 0, 0, 0.5096], ["O", "9b", 0.0091, 0.3552, 0.7771], ["O", "9b", 0.0547, 0.6869, 0.2697]], "relaxed_in": "r²SCAN+U (U = 2.4 eV on Ni)", "before_relaxation": {"source": "a calculated one from the Alexandria database", "space_group": "R3", "cell": {"a": 5.304, "c": 14.398}, "sites": [["Tm", "3a", 0, 0, 0], ["Ni", "3a", 0, 0, 0.206], ["Ni", "3a", 0, 0, 0.7114], ["Sb", "3a", 0, 0, 0.5097], ["O", "9b", 0.0102, 0.3566, 0.7767], ["O", "9b", 0.0531, 0.6846, 0.2695]]}}, "values": {"formation_energy_eV_per_atom": -2.131, "energy_above_hull_meV_per_atom": 27, "band_gap_eV": 3.24, "gap_is_direct": false, "least_direct_gap_eV": 3.31, "density_g_per_cm3": 7.38, "volume_Å3_per_atom": 11.34, "magnetic_order_without_4f_moments": "ferrimagnetic", "kind_of_order_is_decided_in_this_method": true, "net_moment_without_4f_moments_μB_per_formula_unit": 0.0, "formation_energy_with_spin_orbit_eV_per_atom": -2.124, "band_gap_with_spin_orbit_eV": 3.2, "dimensions_of_bonding": 3, "is_polar": true, "nearest_neighbours_Å": {"Sb–O": 1.98, "Ni–O": 2.03, "Tm–O": 2.15}, "neighbours": {"Tm": "6 O (3 at 2.15 and 3 at 2.30 Å) [TmO₆ octahedron, angles 78 to 103°]", "Ni1": "6 O (3 at 2.03 and 3 at 2.14 Å) [NiO₆ octahedron, angles 81 to 101°]", "Ni2": "6 O (3 at 2.07 and 3 at 2.16 Å) [NiO₆ octahedron, angles 75 to 100°]", "Sb": "6 O (3 at 1.98 and 3 at 2.02 Å) [SbO₆ octahedron, angles 81 to 99°]", "O1": "1 Sb at 1.98 Å, 2 Ni at 2.07 and 2.14 Å and 1 Tm at 2.30 Å", "O2": "1 Sb at 2.02 Å, 2 Ni at 2.03 and 2.16 Å and 1 Tm at 2.15 Å"}, "shortest_distances_of_other_pairs_Å": {"Ni–Sb": 2.86, "Tm–Ni": 2.92, "Tm–Sb": 3.77, "Ni–Ni": 3.8}, "lowest_mixture_of_other_formulas": [{"formula": "TmSbO4", "space_group": "P2_1/c", "share_of_atoms": 0.6, "formation_energy_eV_per_atom": -2.775, "structure_is_from": "the Materials Project"}, {"formula": "NiO", "space_group": "Fm-3m", "share_of_atoms": 0.4, "formation_energy_eV_per_atom": -1.234, "structure_is_from": "the Materials Project"}], "energy_above_that_mixture_meV_per_atom": 27}, "notes_on_the_results": {"notes": ["Through its 6 O, Tm shares a face with 1 Ni, edges with 3 Ni, and corners with 3 Ni and 6 Sb. Through its 6 O, Ni1 shares a face with 1 Tm, edges with 3 Sb, and corners with 3 Tm and 6 Ni (Ni–O–Ni 129 to 138°). Through its 6 O, Ni2 shares a face with 1 Sb, edges with 3 Tm, and corners with 6 Ni (Ni–O–Ni 129 to 138°) and 3 Sb. Through its 6 O, Sb shares a face with 1 Ni, edges with 3 Ni, and corners with 6 Tm and 3 Ni.", "The formation energy is relative to hcp Tm (taken without spin, though weak 5d moments would lower that metal by about 25 meV per atom in r²SCAN with 4f frozen), Ni's fitted energy, rhombohedral Sb and O₂'s fitted energy.", "Its opposed Ni moments are equal, as in an antiferromagnet, and it counts as ferrimagnetic only because no symmetry relates their sites.", "Occupations of the d shells' natural orbitals, out of 1 for each spin, with U = 2.4 eV on Ni: Ni1, majority 1.00 × 2, 0.99 × 3 and minority 1.00 × 2, 0.99, 0.15 × 2; Ni2, majority 1.00 × 3, 0.99 × 2 and minority 0.99 × 3, 0.15 × 2.", "The band gap runs from the top of the valence bands at a point near k = (0.42, 0.13, 0.24) in the spin of the positive moments to the bottom of the conduction bands at Γ in the other. The least direct gap within one spin lies at Γ. Here k is in the reciprocal axes of the conventional cell.", "In VASP's r²SCAN+U, the gap with spin–orbit coupling is 3.16 eV, against 3.20 eV without it."]}, "run_times": {"relaxation_and_ground_state": ["The learned potential PET-OMat, first guess at the structure, which DFT may not use (10 atoms): 11 s on 4 vCPUs (AMD EPYC).", "Our DFT code, r²SCAN+U single point, 12 runs: from 4 s (10 atoms, 4×4×4 k-mesh, light settings) to 20 s (10 atoms, 7×7×7 k-mesh, spin-polarised) on 4 vCPUs (AMD EPYC), summing to 2.2 min.", "Our DFT code, r²SCAN+U relaxation, 3 runs (spin-polarised, 5 steps): from 9 s (10 atoms, 98 k-points) to 19 s (20 atoms, 49 k-points) on 16 vCPUs (Intel Xeon), summing to 44 s.", "Our DFT code, r²SCAN+U single point with band energies, 2 runs (10 atoms, 7×7×7 k-mesh, spin-polarised): 14 s (bands at 26 k-points) and 19 s (bands at 92 k-points) on 16 vCPUs (Intel Xeon)."]}}